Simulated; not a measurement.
{"series": "TaHCp2* → TaH(Cp)* + (Cp)* (Cp is cyclopentadienyl, C5H5), on the clean faces of conductors", "what_changes": "the face", "about": "These values are gathered from the members' own records, and the series may have further members that aren't given here. A pair of members is compared in the methods that have both. The methods disagree on it if two put it in opposite orders, each by more than any stated margin, and it's otherwise too close to tell if one is within that margin. Signs are counted likewise. A percentage is null where the mean size is within the margin. Agreement between methods doesn't show that they're right.", "quantities": [{"quantity": "the reaction's energy, in eV", "methods_and_checks": ["Plane-wave PAW DFT. rev-vdW-DF2 made the structures and vibrations, from starts that learned potentials proposed, and r²SCAN+rVV10, optB88-vdW and RPBE are single points on those structures. optB88-vdW is close kin to rev-vdW-DF2, so their agreement shows little, and RPBE has no dispersion, so it binds large fragments too weakly. A star marks what is adsorbed. Each fragment is alone in its cell on a clean face, where a film that grows is crowded and rough. Energies are electronic, with no zero-point energy unless they say so. Against 9 binding energies of H, O and small molecules on Ru, Rh and Ir, derived from measurements, the mean absolute error was 0.33 eV (29% of the mean size) in rev-vdW-DF2, 0.49 (43%) in r²SCAN+rVV10, 0.33 (29%) in optB88-vdW and 0.29 (25%) in RPBE. In rev-vdW-DF2, all of them were too strong. RPBE's error is mostly that of NH₃ and two alkanes, which it binds too weakly or not at all. In rev-vdW-DF2, 7 differences between them of over 0.2 eV (0.61 on average) were 25% off, and 100% had the right sign. So rev-vdW-DF2 missed our pass mark (0.2 eV and 25%, with differences under 50% off and 85% right in sign). Trends between faces are barely tested. No measured case had a halogen, a precursor or a large ligand, or was on Mo or a compound. In all 26 whole reactions that were checked against tabulated enthalpies (of metal halides, carbonyls and RuO₄), all four methods put the way from the gaseous precursor to the film too far uphill, by a mean 1.6 to 1.9 eV a molecule (47% to 57% of the mean size). Their spread doesn't show this error, and how it's shared among the steps is unknown."], "members": [{"member": "TaSi₂(10-12)", "rev-vdW-DF2": -1.0, "r²SCAN+rVV10": -1.2, "optB88-vdW": -0.87, "RPBE": -1.0}, {"member": "ε-TaN(10-11)", "note": "TaHCp2* has a ring that lies on the slab, and holds its Ta by only one carbon, so it's well on the way to splitting.", "rev-vdW-DF2": -0.65, "r²SCAN+rVV10": -0.68, "optB88-vdW": -0.67, "RPBE": -0.93}], "agreement": {"margin": 0.05, "all methods but RPBE": {"on_each_member's_sign": {"agree": 2, "disagree": 0}, "on_each_pair's_order": {"agree": 1, "disagree": 0}}, "all methods": {"on_each_member's_sign": {"agree": 2, "disagree": 0}, "on_each_pair's_order": {"agree": 1, "disagree": 0}}, "r²SCAN+rVV10 against rev-vdW-DF2": {"on_each_member's_sign": {"agree": 2, "disagree": 0}, "on_each_pair's_order": {"agree": 1, "disagree": 0}, "mean_difference": -0.115, "mean_absolute_difference_as_percent_of_the_mean_size": 13.9, "mean_absolute_difference_in_changes_between_members_as_percent_of_their_mean_size": 48.6}, "optB88-vdW against rev-vdW-DF2": {"on_each_member's_sign": {"agree": 2, "disagree": 0}, "on_each_pair's_order": {"agree": 1, "disagree": 0}, "mean_difference": 0.055, "mean_absolute_difference_as_percent_of_the_mean_size": 9.1, "mean_absolute_difference_in_changes_between_members_as_percent_of_their_mean_size": 42.9}, "RPBE against rev-vdW-DF2": {"on_each_member's_sign": {"agree": 2, "disagree": 0}, "on_each_pair's_order": {"agree": 1, "disagree": 0}, "mean_difference": -0.14, "mean_absolute_difference_as_percent_of_the_mean_size": 17.0, "mean_absolute_difference_in_changes_between_members_as_percent_of_their_mean_size": 80.0}}}, {"quantity": "the barrier, as the rise from the reactants to the highest of them, the top and the products, in eV", "methods_and_checks": ["Plane-wave PAW DFT. rev-vdW-DF2 made the structures and vibrations, from starts that learned potentials proposed, and r²SCAN+rVV10, optB88-vdW and RPBE are single points on those structures. optB88-vdW is close kin to rev-vdW-DF2, so their agreement shows little, and RPBE has no dispersion, so it binds large fragments too weakly. A star marks what is adsorbed. Each fragment is alone in its cell on a clean face, where a film that grows is crowded and rough. Energies are electronic, with no zero-point energy unless they say so. Against 15 barriers of small molecules on Ru, Rh, Ir and NiAl, derived from measurements (three are those of functionals that match molecular beams, one of them RPBE), the mean absolute error was 0.41 eV (46% of the mean size) in rev-vdW-DF2, 0.50 (55%) in r²SCAN+rVV10, 0.35 (39%) in optB88-vdW and 0.16 (18%) in RPBE. On average rev-vdW-DF2 put the 7 from the gas 0.56 eV (77%) too low, the 5 splittings on the surface 0.29 eV (31%) too low and the 3 recombinations 0.28 eV (22%) too high. In rev-vdW-DF2, 29 differences between them of over 0.2 eV (0.87 on average) were 58% off, and 86% had the right sign. So rev-vdW-DF2 missed our pass mark (0.2 eV and 25%, with differences under 50% off and 85% right in sign). RPBE met it. Trends between faces are barely tested. No measured case had a halogen, a precursor or a large ligand, or was on Mo or a silicide. In all 26 whole reactions that were checked against tabulated enthalpies (of metal halides, carbonyls and RuO₄), all four methods put the way from the gaseous precursor to the film too far uphill, by a mean 1.6 to 1.9 eV a molecule (47% to 57% of the mean size). Their spread doesn't show this error, and how it's shared among the steps is unknown."], "members": [{"member": "TaSi₂(10-12)", "r²SCAN+rVV10": 0.94, "optB88-vdW": 1.03, "RPBE": 1.2}, {"member": "ε-TaN(10-11)", "note": "TaHCp2* has a ring that lies on the slab, and holds its Ta by only one carbon, so it's well on the way to splitting.", "rev-vdW-DF2": 0.54, "r²SCAN+rVV10": 0.63, "optB88-vdW": 0.5, "RPBE": 0.41}]}]}